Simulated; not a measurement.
{"formula": "CaIn2Ga", "space_group": "I4/mmm", "property": "relaxed structure and formation energy", "method": {"name": "r²SCAN", "program": "dft", "known_error": "On alloys and other crystals with few anions or none in our tests, it missed measured formation enthalpies by 0.05 eV per atom and volumes by 1.5% on average. Its competing phases and elements may have used any of our builds. Put on one zero, their energies agreed within 0.13 meV per atom in nine of ten, but about one magnetic run in fifty ended in another state."}, "notes": ["A learned potential took the relaxation's first steps, and DFT finished it. No distortion of lower symmetry was looked for, except any that an order of spins or orbitals brings, so the crystal may be unstable against one.", "The hull is built from a list of measured and predicted phases of these elements, in the same method. Most of those were relaxed by a learned potential and then loosely by DFT, which in a few left the potential's cell as it was.", "The states at the Fermi level are averaged over about 0.1 eV.", "A label such as In1 counts that element's sites, in the structure's order.", "The formation energy is relative to fcc Ca, tetragonal In and α-Ga.", "Our list of phases has no other structure of this formula, so none was compared."], "structure": {"cell": {"a": 4.75, "c": 17.118}, "sites": [["Ca", "4e", 0, 0, 0.1325], ["In", "4c", 0, 0.5, 0], ["In", "4e", 0, 0, 0.355], ["Ga", "4d", 0, 0.5, 0.25]], "relaxed_in": "r²SCAN", "before_relaxation": {"source": "a calculated one from the Alexandria database", "space_group": "I4/mmm", "cell": {"a": 4.808, "c": 17.138}, "sites": [["Ca", "4e", 0, 0, 0.1334], ["In", "4c", 0, 0.5, 0], ["In", "4e", 0, 0, 0.3568], ["Ga", "4d", 0, 0.5, 0.25]]}}, "values": {"formation_energy_eV_per_atom": -0.349, "energy_above_hull_meV_per_atom": 117, "cohesive_energy_eV_per_atom": 2.78, "band_gap_eV": 0.0, "states_at_fermi_level_per_eV_per_atom": 0.47, "unenhanced_sommerfeld_coefficient_mJ_per_K2_per_mol_of_atoms": 1.1, "density_g_per_cm3": 5.84, "volume_Å3_per_atom": 24.14, "magnetic_order": "none", "dimensions_of_bonding": 3, "is_polar": false, "nearest_neighbours_Å": {"In–Ga": 2.98, "Ca–Ga": 3.11, "Ca–In": 3.28}, "neighbours": {"Ca": "4 Ga at 3.11 Å and 8 In (4 at 3.28 and 4 at 3.37 Å)", "In1": "4 Ca at 3.28 Å and 8 In (4 at 3.36 and 4 at 3.44 Å) [cuboctahedron]", "In2": "4 Ga at 2.98 Å, 4 Ca at 3.37 Å and 4 In at 3.44 Å", "Ga": "4 In at 2.98 Å and 4 Ca at 3.11 Å"}, "shortest_distances_of_other_pairs_Å": {"Ga–Ga": 3.36}, "lowest_mixture_of_other_formulas": [{"formula": "CaIn2", "space_group": "P6_3/mmc", "share_of_atoms": 0.562, "formation_energy_eV_per_atom": -0.594, "structure_is_from": "the Materials Project"}, {"formula": "CaGa4", "space_group": "I4/mmm", "share_of_atoms": 0.312, "formation_energy_eV_per_atom": -0.422, "structure_is_from": "the Materials Project"}, {"formula": "In", "share_of_atoms": 0.125}], "energy_above_that_mixture_meV_per_atom": 117}, "notes_on_the_results": {"notes": ["No lower state came from starting with parallel or opposed spins."]}, "run_times": {"relaxation_and_ground_state": ["The learned potential PET-MAD, first guess at the structure, which DFT may not use (8 atoms): 12 s on 4 vCPUs (AMD EPYC).", "r²SCAN single point, 9 runs: from 7 s (8 atoms, 200 k-points, light settings) to 37 s (16 atoms, 100 k-points, spin-polarised, light settings) on 4 vCPUs (Intel Xeon), summing to 2.7 min.", "r²SCAN single point, 2 runs (16 atoms, 100 k-points, spin-polarised, light settings): 7 to 10 s each on 16 vCPUs (AMD EPYC).", "r²SCAN relaxation (8 atoms, 243 k-points, 5 steps): 26 s on 4 vCPUs (Intel Xeon).", "r²SCAN single point with band energies (8 atoms, 243 k-points, bands at 127 k-points): 6 s on 16 vCPUs (AMD EPYC).", "Together these used 19 vCPU-minutes."]}}